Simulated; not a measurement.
{"property": "hyperfine couplings of a paramagnetic defect, as ESR and ENDOR would see them", "host": "monoclinic HfO₂", "formula": "HfO2", "defect": "S on a site of O next to a vacancy of Hf", "symbol": "S_O–v_Hf", "charge": -1, "spin_S": "1/2", "lies_on": "site 2 of O's 2 kinds (3 Hf at a mean 2.08 Å in the crystal)", "method": "Every coupling is calculated by DFT, and not measured, in the plane-wave PAW program VASP 6.6.1 (a patched build), with the tensors as in Szász, Hornos, Marsman and Gali (Phys. Rev. B 88, 075202). Each is under its method's name: the screened hybrid HSE06; DD-PBE0, an unscreened hybrid with a share of 1/ε∞ = 0.22 of exact exchange (with ε∞ from r²SCAN in our DFT code); the meta-GGA r²SCAN; or the GGA PBEsol. With less exact exchange a trapped carrier tends to spread further. The cell has 144 sites, on r²SCAN's lattice from our DFT code, with the Γ point alone, a cutoff of 400 eV and the PAW files Hf_sv, O and S_GW. The starting structure and the spin came from an earlier search over sites, shapes and spins, in r²SCAN and HSE06 in our DFT code. HSE06 relaxed it at that spin, aiming at forces under 0.05 eV/Å. Each method was then made self-consistent at that one structure and spin, from HSE06's orbitals. The contact term includes VASP's perturbative term for the core's polarisation at O, which VASP finds with a GGA's potential in every method. It leaves out the frozen core's polarisation at Hf and S. No quadrupole coupling is given for Hf, as the field gradient there depends too much on the PAW file or on spin–orbit coupling. The calculation is scalar-relativistic, with no spin–orbit coupling, and so has no g shift and no orbital term. It has no vibrations either. Nuclear spins, moments and abundances are from EasySpin's table, after Stone (IAEA INDC(NDS)-0658 and 0650).", "lab_check": "For nuclei other than transition-metal guests' own, the method passed its check against 73 measured couplings of 45 centres: HSE06's median error in a coupling's size was 7%, with 65 within 30%. DD-PBE0's was 7%, r²SCAN's 10% and PBEsol's 19%. HSE06's median error in 16 measured quadrupole couplings' sizes was 8%, and 58 of 71 centres had the point group of their source's model. Signs weren't checked, and many of the measured values were read from abstracts or from others' tables. Another 8 measured centres have no finished calculation.", "known_error": "In tests in HSE06 on a few centres, the largest coupling of the atom with the most spin changed by up to 7% in a cell twice as large (5 centres, in SiC, AlN, Si₃N₄ and HfO₂), by up to 3% with a higher cutoff and finer grids (9 centres), and by under 1% when relaxed further (10). In the first two of those tests, weaker couplings changed by up to 11% and 6%. All of those were at the Γ point. For five more centres in smaller cells of InGaZnO₄, In₂O₃ and ZnO, three of them at a mean-value point, the higher cutoff and finer grids changed none by over 4%. In narrower gaps the spin reaches further, and the errors are larger: for Se⁺ in Si, in PBEsol, 512 sites on a mesh changed the nearest Si's coupling by about 20%, and a weaker one by over a factor of two. Each PAW file was tested on a few small radicals or free ions, against all-electron X2C in PySCF in the same functional, with the coupling's operator by our own code. Each isotope below has VASP's error in a for the worst test with s-like spin, and for the worst with pure p or d spin, whose a comes from polarisation alone, where there was such a test. Those errors are percentages of the all-electron HSE06 value, and a positive one lies on the side away from zero. With p or d spin, much of r²SCAN's and PBEsol's difference from HSE06 in a is this error in the core's treatment, so b and the atoms' spins compare the functionals more fairly. The field gradients weren't tested in that way. Quadrupole couplings of B, Zn, Ga, Ge and In may be somewhat off. Searching 61 defects again, with three times the random moves, found a lower state at 7 of their 183 stable charges (4%).", "definitions": "Couplings are for H = S·A·I, with the state's whole spin S, and include the sign of the isotope's magnetic moment. The isotropic part a is the contact term. The axial part b is half of the dipolar principal value of largest size, so an axial tensor has a + 2b along its axis and a − b across it. At g = 2, 28.0 MHz splits a line by 1 mT. Vzz is the electric field gradient's principal value of largest size, and η is |Vxx − Vyy|/|Vzz|. In the methods other than HSE06, b and Vzz are from the principal values whose axes lie nearest to HSE06's. An atom's spin is the net spin, in electrons, of all the space that is nearer to it than to any other atom, so a vacancy's is shared among its neighbours. The parts by angular momentum are those within its PAW sphere, which misses much of a diffuse orbital and can take in some of a neighbour's. Places are in Å from the defect's middle. They and the axes are in the Cartesian frame of the primitive cell below. A small v is a vacancy.", "notes": ["In the search this charge was never the lowest, at any Fermi level in the gap, so it would be seen only out of equilibrium, as after light or irradiation."], "structure_in_HSE06": {"in_words": "One S lies 0.98 Å from a 7-fold site of Hf, with 1 O at 1.61 Å and 2 Hf at 2.77 to 3.30 Å. A 3-fold site of O is empty, 1.27 Å from the S.", "atoms_as_element_x_y_z_spin": ["S -0.38 0.48 -0.18 0.62", "O -0.02 1.94 -0.75 0.10", "Hf 1.63 -2.10 -0.62 0.00", "Hf 1.09 0.26 2.16 0.00", "O 2.47 -0.95 1.01 0.00", "O -0.56 1.31 2.03 0.18", "O -0.20 -2.94 -0.72 0.00", "O -0.03 -1.35 2.70 0.00", "O 0.82 -1.33 -2.40 0.04", "O -2.13 -1.02 -1.69 0.01", "O 2.21 1.75 0.91 0.00"]}, "spin_on_all_atoms_by_element": {"HSE06": {"Hf": 0.02, "O": 0.36, "S": 0.62}, "DD-PBE0": {"Hf": 0.02, "O": 0.36, "S": 0.62}, "r²SCAN": {"Hf": 0.02, "O": 0.38, "S": 0.6}, "PBEsol": {"Hf": 0.04, "O": 0.4, "S": 0.56}}, "isotopes": {"³³S": {"I": "3/2", "γ/2π_MHz/T": 3.272, "Q_barn": -0.0678, "natural_abundance_percent": 0.76, "tests_on_radicals": {"with s-like spin": {"all_electron_a_in_HSE06_MHz": 230, "VASP's_error_percent": {"HSE06": 1, "r²SCAN": -3, "PBEsol": 3}}, "with pure p spin": {"all_electron_a_in_HSE06_MHz": 34.3, "VASP's_error_percent": {"HSE06": -1, "r²SCAN": -18, "PBEsol": 18}}, "VASP's_error_in_b_in_HSE06_percent": 0}}, "¹⁷O": {"I": "5/2", "γ/2π_MHz/T": -5.774, "Q_barn": -0.0256, "natural_abundance_percent": 0.038, "tests_on_radicals": {"with s-like spin": {"all_electron_a_in_HSE06_MHz": -275, "VASP's_error_percent": {"HSE06": 3, "r²SCAN": 15, "PBEsol": 6}}, "with pure p spin": {"all_electron_a_in_HSE06_MHz": -58.8, "VASP's_error_percent": {"HSE06": 5, "r²SCAN": 69, "PBEsol": 19}}, "VASP's_error_in_b_in_HSE06_percent": 2}}, "¹⁷⁷Hf": {"I": "7/2", "γ/2π_MHz/T": 1.728, "Q_barn": 3.37, "natural_abundance_percent": 18.6, "tests_on_radicals": {"with pure d spin": "none", "with s-like spin": {"all_electron_a_in_HSE06_MHz": 511, "VASP's_error_percent": {"HSE06": 10, "r²SCAN": 10, "PBEsol": 12}}, "VASP's_error_in_b_in_HSE06_percent": -7}}}, "about_the_shells": "No symmetry was imposed on the runs. The approximate point group has those of the crystal's operations that keep the nearby atoms within 0.07 Å (0.2 Å in a flexible network, if its bonds match), and the main spins and their couplings within 15%, in HSE06 or on a mesh if one was run. Spins and tensors are averaged over it, since the supercell and its k-point often have less symmetry than the defect. Where they split like nuclei by more than that, the group found is too low. A shell is the nuclei of one element that lie about as far from the defect's middle and whose principal values match within about 5% of the largest, by symmetry or by chance. Its values are their mean, and its place, neighbours and axis are those of one of them. Only the defect's own atoms, those with the most spin and the most strongly coupled are given, and none that lies nearly as close to the defect's image in the next cell. The values are for one frozen structure, whose spin can be gathered on fewer atoms than ESR finds. A real centre that hops or tunnels between like distortions shows their average, and one on another of the host's sites may differ.", "approximate_point_group": "C1", "shells": [{"nucleus": "³³S", "count": 1, "role": "the defect's own and the one with the most spin in HSE06", "place_Å": "-0.38 0.48 -0.18", "neighbours": "1 O at 1.61 Å and 2 Hf at 2.77 to 3.30 Å", "spin_on_each_atom": {"HSE06": 0.625, "DD-PBE0": 0.62, "r²SCAN": 0.602, "PBEsol": 0.565}, "spin_in_its_sphere_in_HSE06": {"s": 0.017, "p": 0.419, "d": 0.005}, "isotropic_a_MHz": {"HSE06": 36.8, "DD-PBE0": 33.0, "r²SCAN": 67.8, "PBEsol": 27.2}, "axial_b_MHz": {"HSE06": 72.5, "DD-PBE0": 71.9, "r²SCAN": 69.7, "PBEsol": 64.5}, "principal_values_in_HSE06_MHz": [182, -37.9, -33.4], "axis_of_b_in_HSE06": "-0.26 0.34 0.91", "quadrupole_coupling_eQVzz/h_MHz": {"HSE06": 47.0, "DD-PBE0": 46.7, "r²SCAN": 45.3, "PBEsol": 43.3}, "η_in_HSE06": 0.84}, {"nucleus": "¹⁷O", "count": 1, "place_Å": "-0.56 1.31 2.03", "from_the_nearest_atom_with_the_most_spin_Å": 2.37, "neighbours": "2 Hf at 1.96 to 1.98 Å", "spin_on_each_atom": {"HSE06": 0.184, "DD-PBE0": 0.184, "r²SCAN": 0.19, "PBEsol": 0.188}, "spin_in_its_sphere_in_HSE06": {"s": 0.01, "p": 0.154}, "isotropic_a_MHz": {"HSE06": -77.7, "DD-PBE0": -75.6, "r²SCAN": -84.1, "PBEsol": -61.6}, "core's_part_of_a_in_HSE06_MHz": 25.2, "axial_b_MHz": {"HSE06": -30.0, "DD-PBE0": -30.0, "r²SCAN": -30.8, "PBEsol": -28.9}, "principal_values_in_HSE06_MHz": [-138, -48.2, -47.1], "axis_of_b_in_HSE06": "0.11 0.39 0.91", "quadrupole_coupling_eQVzz/h_MHz": {"HSE06": -1.93, "DD-PBE0": -1.93, "r²SCAN": -1.96, "PBEsol": -2.0}, "η_in_HSE06": 0.35}, {"nucleus": "¹⁷O", "count": 1, "place_Å": "-0.02 1.94 -0.75", "from_the_nearest_atom_with_the_most_spin_Å": 1.61, "neighbours": "1 S at 1.61 Å and 2 Hf at 2.12 to 2.32 Å", "spin_on_each_atom": {"HSE06": 0.095, "DD-PBE0": 0.096, "r²SCAN": 0.099, "PBEsol": 0.102}, "spin_in_its_sphere_in_HSE06": {"s": 0.002, "p": 0.072}, "isotropic_a_MHz": {"HSE06": -10.4, "DD-PBE0": -9.61, "r²SCAN": -17.5, "PBEsol": -4.13}, "core's_part_of_a_in_HSE06_MHz": 13.1, "axial_b_MHz": {"HSE06": -16.6, "DD-PBE0": -16.7, "r²SCAN": -16.5, "PBEsol": -16.5}, "principal_values_in_HSE06_MHz": [-43.6, 6.79, 5.63], "axis_of_b_in_HSE06": "-0.31 0.46 0.83", "quadrupole_coupling_eQVzz/h_MHz": {"HSE06": -9.5, "DD-PBE0": -9.46, "r²SCAN": -9.42, "PBEsol": -8.81}, "η_in_HSE06": 0.21}, {"nucleus": "¹⁷O", "count": 1, "place_Å": "0.82 -1.33 -2.40", "from_the_nearest_atom_with_the_most_spin_Å": 3.11, "neighbours": "3 Hf at 2.06 to 2.11 Å", "spin_on_each_atom": {"HSE06": 0.038, "DD-PBE0": 0.039, "r²SCAN": 0.041, "PBEsol": 0.043}, "spin_in_its_sphere_in_HSE06": {"s": 0.002, "p": 0.024}, "isotropic_a_MHz": {"HSE06": -12.9, "DD-PBE0": -12.7, "r²SCAN": -15.2, "PBEsol": -11.5}, "core's_part_of_a_in_HSE06_MHz": 3.99, "axial_b_MHz": {"HSE06": -5.07, "DD-PBE0": -5.1, "r²SCAN": -5.51, "PBEsol": -5.34}, "principal_values_in_HSE06_MHz": [-23.0, -7.89, -7.8], "axis_of_b_in_HSE06": "-0.39 0.63 0.67", "quadrupole_coupling_eQVzz/h_MHz": {"HSE06": 0.62, "DD-PBE0": 0.62, "r²SCAN": 0.62, "PBEsol": 0.62}, "η_in_HSE06": 0.7}, {"nucleus": "¹⁷O", "count": 1, "place_Å": "-2.13 -1.02 -1.69", "from_the_nearest_atom_with_the_most_spin_Å": 2.76, "neighbours": "3 Hf at 2.05 to 2.10 Å", "spin_on_each_atom": {"HSE06": 0.013, "DD-PBE0": 0.013, "r²SCAN": 0.014, "PBEsol": 0.016}, "spin_in_its_sphere_in_HSE06": {"s": 0.001, "p": 0.008}, "isotropic_a_MHz": {"HSE06": -6.98, "DD-PBE0": -6.98, "r²SCAN": -7.68, "PBEsol": -7.02}, "core's_part_of_a_in_HSE06_MHz": 1.26, "axial_b_MHz": {"HSE06": -1.93, "DD-PBE0": -1.96, "r²SCAN": -2.19, "PBEsol": -2.19}, "principal_values_in_HSE06_MHz": [-10.8, -5.08, -5.01], "axis_of_b_in_HSE06": "0.82 0.46 0.33", "quadrupole_coupling_eQVzz/h_MHz": {"HSE06": 1.53, "DD-PBE0": 1.5, "r²SCAN": 1.44, "PBEsol": 1.24}, "η_in_HSE06": 0.27}, {"nucleus": "¹⁷O", "count": 1, "place_Å": "-1.08 2.16 4.49", "from_the_nearest_atom_with_the_most_spin_Å": 5.01, "neighbours": "3 Hf at 2.03 to 2.18 Å", "spin_on_each_atom": {"HSE06": 0.009, "DD-PBE0": 0.009, "r²SCAN": 0.011, "PBEsol": 0.013}, "spin_in_its_sphere_in_HSE06": {"p": 0.007}, "isotropic_a_MHz": {"HSE06": -2.5, "DD-PBE0": -2.49, "r²SCAN": -3.44, "PBEsol": -2.41}, "core's_part_of_a_in_HSE06_MHz": 1.21, "axial_b_MHz": {"HSE06": -1.58, "DD-PBE0": -1.6, "r²SCAN": -1.87, "PBEsol": -2.02}, "principal_values_in_HSE06_MHz": [-5.66, -0.96, -0.89], "axis_of_b_in_HSE06": "-0.39 0.48 0.79", "quadrupole_coupling_eQVzz/h_MHz": {"HSE06": 0.84, "DD-PBE0": 0.79, "r²SCAN": 0.61, "PBEsol": 0.53}, "η_in_HSE06": 0.9}, {"nucleus": "¹⁷⁷Hf", "count": 1, "place_Å": "1.09 0.26 2.16", "from_the_nearest_atom_with_the_most_spin_Å": 2.77, "neighbours": "6 O at 1.96 to 2.24 Å and 1 S at 2.77 Å", "spin_on_each_atom": {"HSE06": 0.0, "DD-PBE0": 0.0, "r²SCAN": 0.0, "PBEsol": 0.004}, "spin_in_its_sphere_in_HSE06": {"d": -0.005}, "isotropic_a_MHz": {"HSE06": 4.03, "DD-PBE0": 4.33, "r²SCAN": 3.56, "PBEsol": 6.97}, "axial_b_MHz": {"HSE06": 0.54, "DD-PBE0": 0.56, "r²SCAN": 0.57, "PBEsol": 0.64}, "principal_values_in_HSE06_MHz": [5.12, 3.92, 3.06], "axis_of_b_in_HSE06": "0.85 0.21 0.49"}, {"nucleus": "¹⁷⁷Hf", "count": 1, "place_Å": "-1.83 2.76 2.53", "from_the_nearest_atom_with_the_most_spin_Å": 3.82, "neighbours": "7 O at 1.98 to 2.24 Å", "spin_on_each_atom": {"HSE06": 0.008, "DD-PBE0": 0.008, "r²SCAN": 0.01, "PBEsol": 0.013}, "spin_in_its_sphere_in_HSE06": {"d": 0.008}, "isotropic_a_MHz": {"HSE06": -1.93, "DD-PBE0": -1.8, "r²SCAN": -3.54, "PBEsol": -2.57}, "axial_b_MHz": {"HSE06": 0.77, "DD-PBE0": 0.78, "r²SCAN": 0.75, "PBEsol": 0.84}, "principal_values_in_HSE06_MHz": [-2.88, -2.52, -0.39], "axis_of_b_in_HSE06": "-0.61 0.67 -0.42"}], "agreement_between_methods": {"about": "Each is against HSE06. The overlap is 1 − Σ|s − s′|/Σ(|s| + |s′|) over all atoms, and is 1 where their spins are the same. The counts and the mean are over the shells above that have a principal value of 5 MHz or more in HSE06, and the mean is of the changes' sizes, in the principal value whose axis lies nearest to that of HSE06's largest. DD-PBE0 has nearly HSE06's share of exact exchange in this host, so their agreement is little test.", "DD-PBE0": {"overlap_of_the_atoms'_spins": 1.0, "shells_with_the_same_sign_of_a": "7 of 7", "same_strongest_shell": true, "mean_change_in_the_largest_principal_value_percent": 2}, "r²SCAN": {"overlap_of_the_atoms'_spins": 0.98, "shells_with_the_same_sign_of_a": "7 of 7", "same_strongest_shell": true, "mean_change_in_the_largest_principal_value_percent": 14}, "PBEsol": {"overlap_of_the_atoms'_spins": 0.94, "shells_with_the_same_sign_of_a": "7 of 7", "same_strongest_shell": true, "mean_change_in_the_largest_principal_value_percent": 18}}, "host_crystal": {"space_group": "P2_1/c", "primitive_cell_Å": ["5.1136 0.0000 -0.0068", "0.0000 5.1816 0.0000", "-0.8647 0.0000 5.2237"], "supercell_matrix": [[-1, 2, -1], [1, 2, 1], [2, -1, -1]], "nearest_image_Å": 12.4}, "run_times": ["a rough start in PBEsol or PBEsol+U, an HSE06 relaxation, and the couplings in HSE06 and then in the three other methods, in VASP (143 atoms): 7,784 s on 16 vCPUs (AMD EPYC)."]}